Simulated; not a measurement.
{"formula": "LaPd4B", "space_group": "P6/mmm", "property": "orbital make-up of the electronic states", "method": {"name": "r²SCAN, with Löwdin's projections of the states", "program": "our DFT code", "known_error": "In our tests on 61 crystals, our DFT code and VASP agreed within 0.05 eV on a centre and 1 point on a share nine times in ten, but another choice of orbitals often changes a share by 10 to 60% of itself, and typically moves a centre by 0.1 eV, or by 0.3 for an early metal's d and 0.7 for a metal's p."}, "notes": ["Our DFT code projects the states on free atoms' orbitals, made orthogonal by Löwdin's method, and our own script averages over energy, so counts and shares are approximate.", "A shell's centre is the mean energy of the middle 80% of its filled states, over all its element's atoms, and its marks are the means around their 10% and 90% points. Its count includes its share of the bonds, so a formally empty shell has one too.", "Energies are from the Fermi level, and states are counted down to −12 eV, or −17 for La 5d and B 2p. A shell may have gaps between its marks, so its centre is a mean and needn't be a level. Weight in a distant band can pull a mark far out, and the centre too.", "Densities of states are of both spins, and are converged to about 5%, except beside narrow peaks and in dips. Those at the Fermi level are averaged over about 0.1 eV, so beside a steep edge they take in its tail.", "The rest of the states lies in shells that aren't named, such as most elements' outer s, or in no orbital, as between the atoms. Most metals' empty p shells aren't projected on, so their neighbours' counts and shares take in part of that weight.", "The d shell of La is wide enough to take in part of the neighbours' states, so its weight in the filled states and at the Fermi level can be too high.", "The f shell of La is empty in the free atom, so its count is mixed in from other states, and its weight in the filled states and at the Fermi level depends much on the projection."], "values": {"filled_shells": {"La 5d": {"electrons_per_atom": 1.9, "centre_eV": -3.1, "lower_mark_eV": -6.1, "upper_mark_eV": -0.6}, "La 4f": {"electrons_per_atom": 0.2, "centre_eV": -2.57, "lower_mark_eV": -4.9, "upper_mark_eV": -0.6}, "Pd 4d": {"electrons_per_atom": 9.2, "centre_eV": -3.42, "lower_mark_eV": -5.5, "upper_mark_eV": -1.6}, "B 2p": {"electrons_per_atom": 2.3, "centre_eV": -4.6, "lower_mark_eV": -6.5, "upper_mark_eV": -0.9}}, "states_at_the_fermi_level_per_eV_per_atom": 0.3, "mean_states_per_eV_per_atom_in_ranges_from_the_fermi_level": {"−1.5 to 0 eV": 0.56, "−0.3 to 0 eV": 0.3, "0 to 0.3 eV": 0.42, "0 to 1.5 eV": 0.53}, "shares_at_the_fermi_level_percent": {"Pd 4d": 34, "La 5d": 22, "B 2p": 16, "La 4f": 3, "the rest": 26}, "states_at_the_fermi_level_per_eV_per_atom_of_its_element": {"La 5d": 0.4, "La 4f": 0.047, "Pd 4d": 0.15, "B 2p": 0.29}}, "structure": {"cell": {"a": 5.479, "c": 7.64}, "sites": [["La", "1a", 0, 0, 0], ["La", "1b", 0, 0, 0.5], ["Pd", "2c", "1/3", "2/3", 0], ["Pd", "6i", 0.5, 0, 0.3034], ["B", "2d", "1/3", "2/3", 0.5]], "relaxed_in": "r²SCAN", "starting_structure": "a calculated one, made by putting other elements into a structure from the Materials Project or the Crystallography Open Database and relaxing it with the learned potential PET-OMat"}, "ground_state": {"method": "r²SCAN", "program": "our DFT code", "energy_above_hull_meV_per_atom": 0, "magnetic_order": "none"}, "notes_on_the_results": {"notes": ["Within 1.5 eV of the Fermi level the density of states, per eV and atom and averaged over about 0.1 eV, is highest (1.25) at −1.30 eV. Within 1.5 eV of the Fermi level it is lowest (0.22) at −0.45 eV."]}, "run_times": {"this_property": ["Our DFT code, r²SCAN single point with density of states (12 atoms, 320 k-points, 1,764-point k-mesh for the density of states): 18 s on 16 vCPUs (AMD EPYC)."]}}